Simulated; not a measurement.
{"formula": "Zr3Ru", "space_group": "Immm", "property": "orbital make-up of the electronic states", "method": {"name": "r²SCAN, with Löwdin's projections of the states", "program": "our DFT code", "known_error": "In our tests on 61 crystals, our DFT code and VASP agreed within 0.05 eV on a centre and 1 point on a share nine times in ten, but another choice of orbitals often changes a share by 10 to 60% of itself, and typically moves a centre by 0.1 eV, or by 0.3 for an early metal's d and 0.7 for a metal's p."}, "notes": ["Our DFT code projects the states on free atoms' orbitals, made orthogonal by Löwdin's method, and our own script averages over energy, so counts and shares are approximate.", "A shell's centre is the mean energy of the middle 80% of its filled states, over all its element's atoms, and its marks are the means around their 10% and 90% points. Its count includes its share of the bonds, so a formally empty shell has one too.", "Energies are from the Fermi level, and states are counted down to −12 eV, or −17 for Zr 4d. A shell may have gaps between its marks, so its centre is a mean and needn't be a level. Weight in a distant band can pull a mark far out, and the centre too.", "Densities of states are of both spins, and are converged to about 5%, except beside narrow peaks and in dips. Those at the Fermi level are averaged over about 0.1 eV, so beside a steep edge they take in its tail.", "The rest of the states lies in shells that aren't named, such as most elements' outer s, or in no orbital, as between the atoms. Most metals' empty p shells aren't projected on, so their neighbours' counts and shares take in part of that weight."], "values": {"filled_shells": {"Zr 4d": {"electrons_per_atom": 3.0, "centre_eV": -1.88, "lower_mark_eV": -3.5, "upper_mark_eV": -0.3}, "Ru 4d": {"electrons_per_atom": 7.4, "centre_eV": -2.61, "lower_mark_eV": -3.6, "upper_mark_eV": -1.4}}, "states_at_the_fermi_level_per_eV_per_atom": 0.95, "mean_states_per_eV_per_atom_in_ranges_from_the_fermi_level": {"−1.5 to 0 eV": 0.86, "−0.3 to 0 eV": 0.9, "0 to 0.3 eV": 0.87, "0 to 1.5 eV": 1.07}, "shares_at_the_fermi_level_percent": {"Zr 4d": 78, "Ru 4d": 9, "the rest": 13}, "states_at_the_fermi_level_per_eV_per_atom_of_its_element": {"Zr 4d": 0.98, "Ru 4d": 0.34}}, "structure": {"cell": {"a": 3.337, "b": 4.907, "c": 9.821}, "sites": [["Zr", "2a", 0, 0, 0], ["Zr", "4j", 0.5, 0, 0.2786], ["Ru", "2c", 0.5, 0.5, 0]], "relaxed_in": "r²SCAN", "starting_structure": "a calculated one from the Alexandria database"}, "ground_state": {"method": "r²SCAN", "program": "our DFT code", "energy_above_hull_meV_per_atom": 38, "magnetic_order": "none"}, "notes_on_the_results": {"notes": ["Within 1.5 eV of the Fermi level the density of states, per eV and atom and averaged over about 0.1 eV, is highest (1.55) at +1.20 eV. Within 1.5 eV of the Fermi level it is lowest (0.66) at −0.45 eV."]}, "run_times": {"this_property": ["Our DFT code, r²SCAN single point with density of states (4 atoms, 11×11×11 k-mesh, 21×21×21 k-mesh for the density of states): 22 s on 16 vCPUs (AMD EPYC)."]}}